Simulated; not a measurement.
{"formula": "PaUSbN2", "space_group": "I4mm", "property": "band gap", "method": {"name": "HSE06, without phonons or spin–orbit coupling", "program": "dft", "known_error": "We have no test on such magnets, and in our tests on four magnetic dioxides of actinides HSE06 missed the measured gap by 0.3 eV on average."}, "notes": ["The least direct gap is taken within one spin.", "HSE06 with spin–orbit coupling isn't set up here for magnets.", "Spin–orbit coupling, which is left out, splits a partly filled f shell, and may change this gap markedly.", "Coordinates of k are in the reciprocal axes of the conventional cell.", "The remaining notes are on the crystal's structure and ground state.", "Few compounds of Pa have been made, so a missing competing phase is likelier than usual.", "A partly filled 5f shell has several states in r²SCAN, and a calculation can end in one that is up to 0.1 eV per atom above the lowest, with another gap and another ranking of the magnetic orders. In our tests, r²SCAN's volumes for metals with moments on uranium ran from 4% too small to 7% too large. In our tests against measurement, r²SCAN bound U₂N₃ too strongly, by 0.12 to 0.15 eV per atom, though it had UN's formation energy right.", "DFT can miss strong correlation in the 5f bands of protactinium and uranium, so the real states at the Fermi level may be quite different.", "r²SCAN can give a metal moments that are too large, or that the real one lacks, and can choose the wrong order."], "caution": "The crystal's structure or ground state is in some doubt; see the notes after the results.", "values": {"band_gap_eV": 0.21, "gap_type": "between opposite spins", "valence_top_at": "Γ", "conduction_bottom_at": "zone-boundary point k = (0, 0, 1)", "least_direct_gap_eV": 0.46, "least_direct_gap_at": "zone-boundary point k = (0, 0, 1)", "band_gap_with_spin_orbit_eV": null}, "structure": {"cell": {"a": 3.923, "c": 12.513}, "sites": [["Pa", "2a", 0, 0, 0], ["U", "2a", 0, 0, 0.3151], ["Sb", "2a", 0, 0, 0.6582], ["N", "4b", 0, 0.5, 0.4124]], "relaxed_in": "r²SCAN", "starting_structure": "a calculated one from the Alexandria database"}, "ground_state": {"method": "r²SCAN", "program": "dft", "energy_above_hull_meV_per_atom": 0, "band_gap_eV": 0.0, "band_gap_with_spin_orbit_eV": 0.0, "magnetic_order": "ferromagnetic", "kind_of_order_is_decided_in_this_method": false}, "notes_on_the_results": {"notes": ["The valence top is in the minority spin, and the conduction bottom in the other.", "The remaining notes are on the crystal's structure and ground state.", "The ground state's moments on uranium are the spins alone, without the orbital moments that spin–orbit coupling brings. The real moments on uranium, and their order, may be quite different, and in many such metals they vanish.", "The magnetic order is undecided, since an order that lay near or below parallel spins in rougher runs has no final run on this structure.", "A distortion to a lower symmetry strains the crystal by up to 0.3%, which is averaged out in the structure that is given.", "The ground state's bands, in r²SCAN, touch or overlap only slightly, and that functional can close a real gap.", "Spin–orbit coupling takes the ground state's density of states at the Fermi level from 0.12 to 0.29 per eV per atom."]}, "run_times": {"this_property": ["HSE06 single point with band energies, 5 runs (5 atoms, 144 k-points, spin-polarised): from 5.2 min (bands at 10 k-points) to 21 min (bands at 6 k-points) on 16 vCPUs (Intel Xeon), summing to 70 min.", "PBEsol+U single point, 3 runs (5 atoms, 30 k-points, spin-polarised): 8 s to 1.7 min each on 4 vCPUs (Intel Xeon), summing to 2.3 min.", "PBEsol+U search for the lowest filling of the orbitals (5 atoms, 30 k-points, spin-polarised, light settings): 40 s on 4 vCPUs (Intel Xeon).", "Together these used 19 vCPU-hours."]}}